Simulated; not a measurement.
{"formula": "CaPd4InSn2", "space_group": "R-3m", "property": "Bader charges", "method": {"name": "r²SCAN, with Bader's analysis of the density", "program": "our DFT code", "known_error": "In our tests on over 100 crystals, our DFT code's and VASP's mean charges of an element differed by 0.01 e in the median, and by about 0.3 e at most, in perchlorates, where our DFT code's match a calculation with all the electrons."}, "notes": ["Sites are numbered by element in the order of the structure's list, and are given only where an element's atoms differ by 0.05 e or more.", "A Bader charge is not an oxidation state: in a salt it's usually smaller, and in an alloy it also counts how the atoms share the space.", "Our own script averages the atoms' charges, and gives any maximum of the density on a bond between two like atoms of a non-metal or metalloid to those atoms.", "Electrons between the atoms, as in an electride, count as an atom's unless the density has a maximum there.", "The values leave out spin–orbit coupling."], "values": {"mean_charges_e": {"Ca": 1.36, "Pd": -0.66, "In": 0.74, "Sn": 0.28}, "charges_of_unlike_sites_e": {"Pd1": -0.56, "Pd2": -0.77}, "mean_basin_volumes_Å3": {"Ca": 12.4, "Pd": 20.0, "In": 15.6, "Sn": 20.5}}, "structure": {"cell": {"a": 4.677, "c": 23.615}, "sites": [["Ca", "3a", 0, 0, 0], ["Pd", "6c", 0, 0, 0.131], ["Pd", "6c", 0, 0, 0.3874], ["In", "3b", 0, 0, 0.5], ["Sn", "6c", 0, 0, 0.2527]], "relaxed_in": "r²SCAN", "starting_structure": "a calculated one from the Alexandria database"}, "ground_state": {"method": "r²SCAN", "program": "our DFT code", "energy_above_hull_meV_per_atom": 69, "magnetic_order": "none"}, "run_times": {"this_property": ["Our DFT code, r²SCAN single point with Bader charges (8 atoms, 784 k-points): 27 s on 4 vCPUs (AMD EPYC)."]}}